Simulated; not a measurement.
{"formula": "CaLaRhCu", "space_group": "Amm2", "property": "plasma frequency and Fermi velocity", "method": {"name": "r²SCAN", "program": "The DFT code and BoltzTraP2 26.3.1", "known_error": "In our tests on 28 metals, its plasma frequencies missed the measured ones by 13% in the median and were mostly too high, most of all in the magnets Fe and FeSn, at 1.7 and 2.6 times the measured."}, "notes": ["BoltzTraP2 interpolated the bands from 352 irreducible k-points. The sums over the Fermi surface are at 300 K, without spin–orbit coupling. The plasma frequency is Drude's, unscreened. All electrons are taken to have one mean free path λ, which isn't calculated. Correlations that make electrons heavier are left out."], "structure": {"cell": {"a": 4.602, "b": 4.025, "c": 10.301}, "sites": [["Ca", "2a", 0, 0, 0], ["La", "2b", 0.5, 0, 0.2773], ["Rh", "2b", 0.5, 0, 0.5854], ["Cu", "2a", 0, 0, 0.7052]], "relaxed_in": "r²SCAN", "starting_structure": "a calculated one from the Alexandria database"}, "values": {"plasma_frequency_eV": 3.58, "rms_fermi_velocity_1e5_m_per_s": 4.66, "resistivity_times_mean_free_path_1e-16_ohm_m2": 18.6, "lowest_plasma_frequency_eV": 2.78, "highest_plasma_frequency_eV": 4.32, "resistivity_times_mean_free_path_along_best_axis_1e-16_ohm_m2": 14.0, "resistivity_times_mean_free_path_along_worst_axis_1e-16_ohm_m2": 26.7}, "ground_state": {"method": "r²SCAN", "program": "dft", "energy_above_hull_meV_per_atom": 74, "magnetic_order": "none"}, "notes_on_the_results": {"notes": ["The plasma frequency is 4.32 eV along a, 3.46 along b and 2.78 along c, with a root mean square of 3.58. On their own k-mesh, these sums have 0.54 states per eV and atom at the Fermi level.", "The resistivity times λ is 14.0 × 10⁻¹⁶ Ω m² along a, 19.1 along b and 26.7 along c, with a harmonic mean of 18.6.", "The remaining notes are on the crystal's structure and ground state.", "Another structure of this formula, one from Alexandria in space group Amm2 too but with its atoms arranged differently, lies 45 meV per atom below the crystal."]}, "run_times": {"this_property": ["r²SCAN single point with band energies, 3 runs (4 atoms, 480 k-points): from 25 s (bands at 144 k-points) to 54 s (bands at 320 k-points) on 4 vCPUs (Intel Xeon), summing to 1.9 min.", "BoltzTraP2, band interpolation and Boltzmann transport, 2 runs (4 atoms, 3 bands): 3 s (144 irreducible k-points) and 3 s (352 irreducible k-points) on 4 vCPUs (AMD EPYC).", "Together these used 8.0 vCPU-minutes."]}}